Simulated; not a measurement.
{"formula": "C6H22Cl4N2Sn", "space_group": "P-1", "property": "refractive index and optical absorption", "method": {"name": "r²SCAN+rVV10 by independent particles, moved to HSE06's gap, without excitons, local fields, phonons or spin–orbit coupling", "program": "dft", "known_error": "In our tests on three crystals of molecules or rare-gas atoms the refractive index was 6 to 9% too high, partly because their relaxed cells are denser than the measured ones."}, "notes": ["The onsets rest on HSE06's gap, which is too narrow in such crystals, and leave out excitons, which lower a real edge and so take back much of that error, or reverse it. In our two tests, that gap lay 0.3 and 0.4 eV above the measured edge of absorption.", "If this is a halide perovskite, its gap with the coupling is far too narrow: in our tests by 0.5 eV with germanium, and in static cubic cells by 1.1 to 2.1 with tin and 1.5 with lead.", "The remaining notes are on the crystal's structure and ground state.", "In a crystal of molecules, the gap in r²SCAN+rVV10 was typically 35 to 45% narrower than by G₀W₀ in our tests."], "structure": {"cell": {"a": 6.559, "b": 7.226, "c": 8.123, "alpha": 108.54, "beta": 98.49, "gamma": 93.7}, "sites": [["N", "2i", 0.2427, 0.6505, 0.2988], ["H", "2i", 0.0637, 0.731, 0.5003], ["H", "2i", 0.1202, 0.5585, 0.2089], ["H", "2i", 0.1979, 0.5216, 0.4902], ["H", "2i", 0.2013, 0.2808, 0.9135], ["H", "2i", 0.2186, 0.0443, 0.7602], ["H", "2i", 0.2417, 0.7875, 0.2836], ["H", "2i", 0.338, 0.7618, 0.5739], ["H", "2i", 0.3833, 0.1276, 0.9724], ["H", "2i", 0.4359, 0.4255, 0.2683], ["H", "2i", 0.4325, 0.3297, 0.6423], ["H", "2i", 0.4569, 0.5709, 0.1289], ["Sn", "1a", 0, 0, 0], ["C", "2i", 0.2077, 0.6677, 0.479], ["C", "2i", 0.2312, 0.1303, 0.8989], ["C", "2i", 0.4407, 0.5732, 0.2606], ["Cl", "2i", 0.1552, 0.6646, 0.8915], ["Cl", "2i", 0.2469, 0.0914, 0.3097]], "relaxed_in": "r²SCAN+rVV10", "starting_structure": "a measured one from the Crystallography Open Database"}, "values": {"refractive_index_at_long_wavelengths": 1.66, "electronic_permittivity": 2.77, "refractive_index_at_589_nm": 1.69, "refractive_index_at_589_nm_by_polarisation": {"at 8° from c": 1.68, "at 19° from a": 1.68, "at 24° from b": 1.7}, "birefringence_at_long_wavelengths": 0.022, "birefringence_at_589_nm": 0.023, "abbe_number": 43, "onset_of_direct_absorption_at_1_per_μm_eV": 5.97, "onset_above_band_gap_eV": 0.28, "onset_of_direct_absorption_at_10_per_μm_eV": 6.36, "direct_absorption_at_589_nm_per_μm": 0, "efficiency_of_an_ideal_solar_cell_0.5_μm_thick_by_direct_absorption_percent": 0.0}, "ground_state": {"method": "r²SCAN+rVV10", "program": "dft", "energy_above_hull_meV_per_atom": 75, "magnetic_order": "none"}, "notes_on_the_results": {"notes": ["Every transition is moved up by 0.78 eV, which makes the least direct gap 5.70 eV, as in HSE06. That is also its band gap, to within 0.02 eV.", "The transition across r²SCAN+rVV10's least direct gap, at Γ, is forbidden or nearly so: its Kane energy 2|p|²/m is under 0.01 eV. The first transition at that point whose mean Kane energy is 1 eV or more lies 0.28 eV higher.", "Some polarisation reaches 1 per μm at 5.94 eV, and at 6.53 eV all of them do, a spread of 0.59 eV. The first polarisation lies at 25° from c and the last at 43° from c, 66° apart.", "Up to 13 eV, the mean ε₂, smoothed by 0.1 eV, has peaks of 2.2 at 7.1 eV, 5.2 at 8.1 eV and 2.5 at 9.5 eV.", "The remaining notes are on the crystal's structure and ground state.", "Its volume ends 6% smaller than in the measured structure from which it began. The calculation leaves out thermal and zero-point expansion."]}, "run_times": {"this_property": ["HSE06 single point with band energies (35 atoms, 18 k-points, bands at 7 k-points): 13 s on 16 vCPUs (AMD EPYC).", "r²SCAN+rVV10 single point with independent-particle optics (35 atoms, 48 k-points, 136 bands, k·p interpolation between the k-points): 22 s on 16 vCPUs (AMD EPYC).", "r²SCAN+rVV10 single point with independent-particle optics (35 atoms, 48 k-points, 1 k-point for the optics, 58 empty bands): 21 s on 16 vCPUs (Intel Xeon).", "Together these used 15 vCPU-minutes."]}}